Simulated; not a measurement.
{"formula": "Cd4Al6O12S", "space_group": "I-43m", "property": "lattice thermal conductivity", "of": {"temperature_K": 300}, "method": {"name": "the phonons' Boltzmann equation with three-phonon, four-phonon and isotope scattering, and wave-like tunnelling between branches, on forces from r²SCAN", "program": "The DFT code, phono3py 4.13 and FourPhonon 1.3, with our own scripts for the force constants and the isotopes' scattering", "known_error": "In our test of r²SCAN near 300 K on 44 crystals that are bonded in three dimensions, it lay typically 13% above single crystals' measured values and 50% above polycrystals', and one in ten was off by a factor of 2. Our tests used an earlier version of our scripts."}, "notes": ["The crystal is taken as perfectly ordered, and any mixing of its elements on one kind of site, as in a solid solution, would usually lower the conductivity, and greatly if their masses differ widely.", "The conductivity is a mean over directions, for the perfect lattice as it is at 0 K, whether or not that survives to this temperature.", "The force constants were fitted to the forces in 48 randomly displaced supercells, with Born charges found by perturbation theory with r²SCAN.", "The strongest bonds set the cubic forces' share, which says little of a loosely held atom.", "The carriers' medians are weighted by the heat that each mode carries, and that of the free path needn't be the product of the other two. These medians follow whichever modes still carry the heat, so more scattering can raise them.", "Branches are counted from the lowest at each wavevector.", "The phonons' mesh has 343 wavevectors, and a listed mode's share of the heat is that of all its equivalent wavevectors together. The modes nearest Γ also stand for the longer waves that the mesh misses, so their shares, and those of the lowest frequencies, depend on the mesh.", "Tunnelling between branches is in the conductivity, and is left out of the shares of the heat and of the medians.", "Wavevectors q are in the reciprocal axes of the conventional cell.", "The remaining notes are on the crystal's structure and ground state.", "The gap in r²SCAN is typically 20 to 30% too narrow, by our tests."], "structure": {"cell": {"a": 8.843}, "sites": [["Cd", "8c", 0.1659, 0.1659, 0.1659], ["Al", "12d", 0.25, 0.5, 0], ["O", "24g", 0.1404, 0.1404, 0.4126], ["S", "2a", 0, 0, 0]], "relaxed_in": "r²SCAN", "starting_structure": "a calculated one from the Materials Project"}, "values": {"conductivity_W_per_m_K": 8.9, "isotopically_pure_conductivity_W_per_m_K": 9.0, "conductivity_in_100_nm_grains_W_per_m_K": 3.9, "frequency_below_which_heat_is_carried_in_100_nm_grains_cm-1": {"50%": 62, "90%": 293}, "percent_of_heat_by_the_lowest_three_branches_in_100_nm_grains": 63, "lattice_thermal_diffusivity_mm2_per_s": 4.5, "isochoric_heat_capacity_MJ_per_m3_K": 1.96, "heat_carriers": {"median_free_path_nm": null, "median_speed_km_per_s": 2.5, "median_lifetime_ps": null, "percent_of_heat_capacity_that_carries_half_the_heat": null}, "frequency_below_which_heat_is_carried_cm-1": {"50%": 38, "90%": 122}, "percent_of_heat_by_frequency_cm-1": {"0 to 50": 69, "50 to 100": 19, "100 to 150": 3, "150 to 200": 1, "200 to 250": 2, "250 to 300": 2, "over 300": 4}, "percent_of_heat_by_branch": {"1": 36, "2": 31, "3": 16, "4": 1, "5": 1, "6": 1, "7 to 69": 13}, "modes_that_carry_the_most_heat": [{"branch": 1, "at": "q = (1/7, 1/7, 0)", "equivalent_wavevectors": 12, "frequency_cm-1": 19, "speed_km_per_s": 2.5, "lifetime_ps": null, "percent_of_heat": null}, {"branch": 2, "at": "q = (1/7, 1/7, 0)", "equivalent_wavevectors": 12, "frequency_cm-1": 24, "speed_km_per_s": 3.0, "lifetime_ps": null, "percent_of_heat": null}, {"branch": 3, "at": "q = (1/7, 1/7, 0)", "equivalent_wavevectors": 12, "frequency_cm-1": 47, "speed_km_per_s": 5.9, "lifetime_ps": null, "percent_of_heat": null}, {"branch": 1, "at": "q = (2/7, 1/7, 1/7)", "equivalent_wavevectors": 24, "frequency_cm-1": 35, "speed_km_per_s": 2.5, "lifetime_ps": null, "percent_of_heat": null}, {"branch": 2, "at": "q = (2/7, 1/7, 1/7)", "equivalent_wavevectors": 24, "frequency_cm-1": 37, "speed_km_per_s": 2.6, "lifetime_ps": null, "percent_of_heat": null}, {"branch": 3, "at": "q = (2/7, 1/7, 1/7)", "equivalent_wavevectors": 24, "frequency_cm-1": 77, "speed_km_per_s": 4.2, "lifetime_ps": null, "percent_of_heat": null}, {"branch": 1, "at": "q = (3/7, 2/7, 1/7)", "equivalent_wavevectors": 48, "frequency_cm-1": 49, "speed_km_per_s": 1.8, "lifetime_ps": null, "percent_of_heat": null}, {"branch": 3, "at": "q = (2/7, 0, 0)", "equivalent_wavevectors": 6, "frequency_cm-1": 62, "speed_km_per_s": 5.1, "lifetime_ps": null, "percent_of_heat": null}], "heat_capacity_weighted_anharmonic_linewidth_percent_of_frequency": 1.2, "cubic_forces_at_classical_thermal_displacements_percent_of_harmonic": 16, "four_phonon_percent_of_heat_carrying_phonons_scattering": 7, "tunnelling_percent_of_conductivity": 3}, "ground_state": {"method": "r²SCAN", "program": "dft", "energy_above_hull_meV_per_atom": 0, "magnetic_order": "none"}, "notes_on_the_results": {"notes": ["The isotopes' scattering is by Tamura's formula, with each atom's density of modes from our own sum over 14,492 wavevectors, in place of phono3py's widths. The Boltzmann equation's time includes two further solutions that were made as checks.", "The conductivity may not be converged, since the mesh of phonons has only 343 wavevectors.", "In a piezoelectric crystal single modes' lifetimes are sensitive to the dynamical quadrupoles, which are left out. So the listed modes have no lifetimes or shares of the heat, and only the speed is given for the carriers.", "The conductivity would be 8% higher without four-phonon scattering, and unchanged in the relaxation-time approximation.", "Our own correction for the longest sound waves, which phono3py's mesh samples poorly, gives 20% of the conductivity.", "The grains' walls are taken to scatter every phonon. The conductivity in grains includes 0.31 W/(m K) of tunnelling, which was calculated again with the walls' scattering added to the modes' widths.", "Tunnelling isn't calculated again for the mean values without four-phonon scattering and with one isotope of each element, but is held at 0.31 W/(m K).", "By the fitted force constants, the lowest optical mode at Γ is 81 cm⁻¹, with 79% of its kinetic energy on Cd and 15% on O; and the lowest mode of the waves that double the cell, at N, is 56 cm⁻¹, with 66% of its kinetic energy on Cd, 18% on O and 16% on Al. A mode can be low because its atoms are heavy, so these shares needn't show which atom is held most loosely.", "A separate calculation of its harmonic spectrum, by frozen waves, found no imaginary mode at its own wavevectors."]}, "run_times": {"this_property": ["Drawing of randomly displaced supercells: 1 s on 4 vCPUs (AMD EPYC).", "r²SCAN single point, 46 runs: from 7 s (69 atoms, 4 k-points) to 30 s (115 atoms, 2×2×2 k-mesh) on 16 vCPUs (AMD EPYC), summing to 9.1 min.", "r²SCAN single point, 6 runs: from 15 s (92 atoms, 1 k-point) to 19 s (115 atoms, 1 k-point) on 4 vCPUs (AMD EPYC), summing to 99 s.", "r²SCAN DFPT permittivity and Born charges with their ground state (23 atoms, 3×3×3 k-mesh, further k-points of its own for the field's response): 16 s on 16 vCPUs (AMD EPYC).", "phono3py and FourPhonon, phonon Boltzmann transport with three-phonon scattering and randomly sampled four-phonon processes, after a fit of force constants to given forces (23 atoms, 343 three-phonon q-points): 2.9 min on 16 vCPUs (Intel Xeon).", "Together these used 3.4 vCPU-hours."]}}